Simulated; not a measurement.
{"material": "P-3m1 Ta₂C(10-10) on I4₁md NbP(001)", "family": "joints between two conductors", "design": {"substrate": "NbP", "film": "Ta2C", "fit": 1}, "method": "One abrupt interface between two stoichiometric slabs in vacuum, at 0 K, with the film strained to the substrate. Indices are on the axes of each space group's standard setting. Each crystal was relaxed beforehand in r²SCAN+rVV10 in VASP. The learned potential PET-MAD ranked its faces and endings, and with D3 chose the arrangement, and but for magnetic metals and some other magnets set the film's thinning and inner displacements and each slab's far face, which DFT holds as they are. On earlier builds of our DFT code (PAW, 480 eV, dipole correction), r²SCAN+rVV10 first relaxed up to 6 Å on each side of the interface, and the same atoms of each slab alone, for up to three pairs of endings. The reported pair is the one that then had the highest work of separation less the cost of its two cuts, which is the potential's less what the bare slabs gain in DFT. The (001) of NbP is cut with its metal outermost. Wherever its bare slab's outer plane isn't yet wholly of P, the method starts that slab again with its outer bilayer slid and turned over, so that each Nb lies over an atom of P in the next bilayer, and each P over one of Nb. The film is then joined to the substrate again. PET-MAD, with D3, tries 48 placings of the two relaxed slabs as rigid bodies, and r²SCAN+rVV10 relaxes the best. That cell ends 0.97 J/m² above the first, so the first is reported. In the reported joined cell, NbP's outer plane is still wholly of Nb. The other bare slab is the search's own, and may not be its lowest.", "check_against_measurements": {"summary": "The works were compared with published values for 30 pairs. The 6 pairs of solid elements, whose values rest on estimated surface energies, were 0.27 J/m² off (root mean square), but the 24 of a metal on a carbide, nitride or boride, mostly measured as liquid drops and then raised by 28% (the median by which the solid metals' calculated surface energies exceed their liquids' measured surface tensions), were 1.3 J/m² too high on average, and their differences hardly beat predicting none (1.15 against 1.26 J/m²). The work functions of 41 faces, nearly all of elements, were 0.31 eV off, and 0.11 eV too low on average. Works between other compounds, and the distance, are unchecked. About a fifth of the library was added after this comparison: most of its magnets, ordered alloys and semimetals, every crystal of over 24 atoms, and those with Pr, Nd or a noble gas.", "properties": {"work of separation": {"bar": "missed, with an error in a change of 1.18 J/m², against a bar of 0.45 and 1.44 for predicting no change", "least_change_taken_as_resolved": "1.45 J/m²"}, "contact potential": {"bar": "missed, with an error in a change of 0.41 eV, against a bar of 0.30 and 0.82 for predicting no change", "least_change_taken_as_resolved": "0.45 eV"}}}, "warnings": ["Nothing tests how far the two crystals would react in time, or whether this interface could be grown. Other faces, endings or oxygen contents can give very different values."], "caution": "Some of these results are doubtful; see the notes after them.", "substrate": {"formula": "NbP", "space_group": "I4_1md", "lattice_lengths_A": [3.334, 3.334, 11.399], "face": "(001)", "cells_in_the_ending": 1, "outer_planes_before_relaxing": "Nb, P at 0.9 Å, Nb at 2.8 Å", "on_the_relaxed_bare_face": "each element's outermost atom lies at a depth of 0.0 Å for P and 0.9 Å for Nb", "bare_work_function_eV": 4.58}, "film": {"formula": "Ta2C", "space_group": "P-3m1", "lattice_lengths_A": [3.103, 3.103, 4.935], "face": "(10-10)", "cells_in_the_ending": 1, "outer_planes_before_relaxing": "C, Ta at 0.9 Å, Ta at 1.8 Å, C at 2.7 Å", "on_the_relaxed_bare_face": "each element's outermost atom lies at a depth of 0.0 Å for C and 0.7 Å for Ta", "note": "The lattice lengths are the unstrained crystal's, and the bare levels the strained film's.", "bare_work_function_eV": 5.19}, "fit": "3 cells of Ta₂C(10-10) on 4 of NbP(001), with [0001] along [1-10], in 44.5 Å² and 85 atoms; the film is strained by +1.3% and −4.5% in the plane and +1.2% along its normal", "values": {"work_of_separation_J_per_m2": 3.76, "shortest_distance_across_A": 2.08, "contact_potential_eV": 0.61}, "standard_errors": {}, "definitions": {"work_of_separation_J_per_m2": "The energy to part the interface into two relaxed slabs, with the film still strained.", "shortest_distance_across_A": "The shortest distance between an atom of the substrate and one of the film.", "contact_potential_eV": "The film's work function less the substrate's, on the bare faces that join."}, "search": ["the learned potential PET-MAD, with D3's dispersion, relaxed 30 placings of 3 pairs of endings, and has a work of separation of 5.34 J/m² for this one, against its own bare slabs", "NbP ends, before relaxing and in one cell of its face, in Nb, P at 0.9 Å, Nb at 2.8 Å", "Ta₂C ends, before relaxing and in one cell of its face, in C, Ta at 0.9 Å, Ta at 1.8 Å, C at 2.7 Å"], "other_endings": ["ranked 0.61 J/m² behind, before the first pair was started again, was the pair with Ta₂C ending in Ta, Ta at 0.9 Å, C at 1.8 Å, Ta at 2.7 Å", "ranked 1.08 J/m² behind, before the first pair was started again, was the pair with Ta₂C ending in Ta, C at 0.9 Å, Ta at 1.8 Å, Ta at 2.7 Å", "only the first pair of endings was started again, so the others' values aren't given"], "bonding": "shortest distance across 2.08 Å (C–Nb, the film's atom first); contacts within 1.17 times their covalent radii and 0.7 Å of both atoms' shortest: C–Nb 13.5 per nm² at 2.08–2.53 Å, Ta–Nb 2.2 per nm² at 2.66 Å, Ta–P 2.2 per nm² at 3.24 Å", "structure": {"cell_A": [[3.334, 3.334, 0.0], [-6.669, 6.669, 0.0], [0.0, 0.0, 40.32]], "symbols": "P Nb P Nb P Nb P Nb P Nb P Nb P Nb P Nb P Nb P Nb P Nb P Nb P Nb P Nb P Nb P Nb P Nb P Nb P Nb P Nb Ta Ta C Ta Ta C Ta Ta C Ta Ta C Ta Ta C Ta Ta C Ta Ta C Ta Ta C Ta Ta C Ta Ta C Ta Ta C Ta Ta C Ta Ta C Ta Ta C Ta Ta C", "substrate_atoms": 40, "positions_from_the_learned_potential_A": [[-1.67, 4.99, 7.0], [0.0, 6.66, 7.88], [-3.33, 4.99, 9.81], [-1.67, 6.66, 10.78], [-3.33, 3.33, 12.67], [-1.67, 5.0, 13.61], [-1.67, 3.34, 15.51], [0.0, 5.0, 16.41], [-1.62, 5.01, 18.29], [-3.31, 3.37, 19.09], [-1.67, 8.33, 7.0], [-3.33, 6.66, 7.88], [-3.33, 8.33, 9.81], [-5.0, 6.66, 10.78], [-3.33, 6.67, 12.67], [-1.67, 8.34, 13.61], [-1.68, 6.69, 15.52], [-3.34, 5.02, 16.45], [-4.95, 5.08, 18.39], [-3.16, 6.66, 19.55], [-5.0, 8.33, 7.0], [-3.33, 9.99, 7.88], [0.0, 1.66, 9.81], [1.67, 3.33, 10.78], [-6.67, 6.67, 12.67], [-5.0, 8.34, 13.61], [-5.02, 6.67, 15.52], [-3.35, 8.33, 16.51], [-5.1, 8.23, 18.39], [3.21, 3.24, 19.22], [1.67, 4.99, 7.0], [0.0, 3.33, 7.88], [0.0, 4.99, 9.81], [-1.67, 3.33, 10.78], [0.0, 3.33, 12.67], [1.67, 5.0, 13.61], [1.67, 3.32, 15.52], [-0.01, 1.66, 16.44], [1.64, 4.97, 18.32], [-0.02, 3.32, 19.36], [-4.07, 7.43, 33.32], [-4.58, 4.68, 32.51], [-1.0, 6.04, 31.6], [-2.98, 6.28, 30.73], [-3.51, 3.53, 29.77], [-2.14, 7.13, 28.9], [-4.1, 7.39, 27.98], [-4.61, 4.64, 27.08], [-1.03, 6.02, 26.17], [-2.97, 6.27, 25.25], [-3.5, 3.53, 24.35], [-2.11, 7.14, 23.4], [-4.04, 7.42, 22.55], [-4.61, 4.75, 21.58], [-1.05, 6.15, 20.78], [0.38, 2.98, 33.32], [-0.14, 0.24, 32.51], [-3.22, 8.27, 31.6], [1.47, 1.84, 30.73], [-5.74, 5.75, 29.77], [2.31, 2.68, 28.9], [0.34, 2.95, 27.98], [-0.17, 0.19, 27.08], [-3.25, 8.24, 26.17], [1.45, 1.82, 25.27], [-5.7, 5.74, 24.41], [2.3, 2.67, 23.51], [0.36, 2.98, 22.54], [-0.14, 0.23, 21.87], [-3.27, 8.38, 20.85], [-1.84, 5.2, 33.32], [-2.36, 2.46, 32.51], [1.22, 3.82, 31.6], [-0.76, 4.06, 30.73], [-1.29, 1.3, 29.77], [0.09, 4.91, 28.9], [-1.88, 5.17, 27.98], [-2.39, 2.41, 27.08], [1.2, 3.79, 26.17], [-0.77, 4.07, 25.24], [-1.3, 1.34, 24.39], [0.08, 4.92, 23.4], [-1.85, 5.21, 22.43], [0.97, 5.69, 21.57], [1.42, 3.67, 20.82]], "relaxed_positions_A": [[-1.67, 4.99, 7.0], [0.0, 6.66, 7.88], [-3.33, 4.99, 9.81], [-1.67, 6.66, 10.78], [-3.33, 3.33, 12.67], [-1.67, 5.0, 13.61], [-1.66, 3.34, 15.51], [0.02, 5.02, 16.42], [-1.63, 5.03, 18.3], [-3.3, 3.39, 19.13], [-1.67, 8.33, 7.0], [-3.33, 6.66, 7.88], [-3.33, 8.33, 9.81], [-5.0, 6.66, 10.78], [-3.33, 6.67, 12.67], [-1.67, 8.34, 13.61], [-1.68, 6.69, 15.51], [-3.35, 5.01, 16.45], [-4.94, 5.08, 18.43], [-3.17, 6.64, 19.58], [-5.0, 8.33, 7.0], [-3.33, 9.99, 7.88], [0.0, 1.66, 9.81], [1.67, 3.33, 10.78], [-6.67, 6.67, 12.67], [-5.0, 8.34, 13.61], [-5.01, 6.67, 15.52], [-3.34, 8.32, 16.52], [-5.11, 8.25, 18.43], [3.24, 3.24, 19.28], [1.67, 4.99, 7.0], [0.0, 3.33, 7.88], [0.0, 4.99, 9.81], [-1.67, 3.33, 10.78], [0.0, 3.33, 12.67], [1.67, 5.0, 13.61], [1.67, 3.32, 15.53], [-0.01, 1.67, 16.46], [1.66, 5.01, 18.35], [-0.03, 3.37, 19.41], [-4.05, 7.4, 33.39], [-4.57, 4.65, 32.57], [-0.99, 6.02, 31.67], [-2.97, 6.26, 30.79], [-3.5, 3.5, 29.84], [-2.12, 7.1, 28.96], [-4.09, 7.37, 28.05], [-4.6, 4.61, 27.14], [-1.01, 5.99, 26.24], [-2.95, 6.25, 25.31], [-3.49, 3.5, 24.4], [-2.1, 7.1, 23.46], [-4.06, 7.37, 22.61], [-4.61, 4.69, 21.62], [-1.04, 6.1, 20.84], [0.4, 2.95, 33.39], [-0.12, 0.21, 32.57], [-3.21, 8.24, 31.67], [1.48, 1.81, 30.79], [-5.72, 5.72, 29.84], [2.32, 2.65, 28.96], [0.36, 2.92, 28.05], [-0.15, 0.16, 27.14], [-3.23, 8.21, 26.24], [1.47, 1.79, 25.36], [-5.7, 5.71, 24.46], [2.3, 2.62, 23.59], [0.36, 2.91, 22.61], [-0.15, 0.18, 21.92], [-3.26, 8.33, 20.9], [-1.83, 5.17, 33.39], [-2.35, 2.43, 32.57], [1.24, 3.79, 31.67], [-0.74, 4.03, 30.79], [-1.28, 1.27, 29.84], [0.1, 4.88, 28.96], [-1.86, 5.14, 28.05], [-2.38, 2.39, 27.14], [1.21, 3.76, 26.24], [-0.75, 4.05, 25.31], [-1.3, 1.3, 24.45], [0.08, 4.87, 23.46], [-1.84, 5.17, 22.48], [0.97, 5.64, 21.62], [1.38, 3.67, 20.91]], "largest_force_eV_per_A": 0.06}, "notes_on_the_results": {"warnings": ["Alone, the slab of NbP has rearranged, moving an atom of Nb by 2.0 Å. Its bare levels are that slab's, and the work is measured against it.", "The new slab is one more start, and not a search of the face's reconstructions, and the second joined cell is one more placing. A lower joined cell would have a higher work, and could have another line-up and dipole. The comparison with measurements had each search's own bare slabs and joined cell, so it doesn't test a work that is found this way.", "The pairs of endings were ranked before this one was started again, and another could come first if it were too. The standard errors don't allow for that."]}, "run_times": ["structure search with the learned potential PET-MAD and D3 (85 atoms): 114 s on 16 vCPUs (AMD EPYC).", "r²SCAN+rVV10 relaxation of a slab in our DFT code, 7 runs (40 to 85 atoms): 67 to 214 s each on 16 vCPUs (AMD EPYC).", "r²SCAN+rVV10 single point of a slab in our DFT code, 7 runs (40 to 85 atoms): 37 to 517 s each on 16 vCPUs (AMD EPYC, Intel Xeon).", "r²SCAN+rVV10 single point of a slab in our DFT code, 2 runs (85 atoms): 133 to 145 s each on 16 vCPUs (AMD EPYC).", "r²SCAN+rVV10 single point of a slab in our DFT code, 3 runs (40 to 45 atoms): 33 to 84 s each on 8 vCPUs (AMD EPYC).", "r²SCAN+rVV10 relaxation of a slab in our DFT code (40 atoms): 57 s on 8 vCPUs (Intel Xeon).", "search of a film's placings with the learned potential PET-MAD and D3 (85 atoms): 40 s on 16 vCPUs (Intel Xeon).", "r²SCAN+rVV10 relaxation of a slab in our DFT code (85 atoms): 161 s on 16 vCPUs (AMD EPYC)."]}